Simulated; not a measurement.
{"formula": "Sc4C3", "space_group": "I-43d", "property": "band gap under pressure", "method": {"name": "r²SCAN, from cells of slightly less and more volume with the shape and atoms relaxed, at 0 K", "program": "dft", "known_error": "In our tests of r²SCAN on nine mostly stiff crystals without moments, the gap's dE/d ln V was on average 1.0 eV from the measured one and its dE/dP 7 meV per GPa, though a soft crystal's error per GPa can be many times that."}, "notes": ["The remaining notes are on the crystal's structure and ground state.", "In an intermetallic compound, boride, carbide or silicide of a transition metal, the gap in r²SCAN can be too wide as well as too narrow."], "values": {"gap_slope_with_pressure_meV_per_GPa": -28.1, "gap_slope_with_log_volume_eV": 3.33, "least_direct_gap_slope_with_log_volume_eV": 3.33, "hydrostatic_bulk_modulus_GPa": 118}, "measured": ["Measured: bulk modulus 157 GPa."], "structure": {"cell": {"a": 7.203}, "sites": [["Sc", "16c", 0.0491, 0.0491, 0.0491], ["C", "12a", 0.375, 0, 0.25]], "relaxed_in": "r²SCAN", "starting_structure": "a calculated one from the Materials Project"}, "ground_state": {"method": "r²SCAN", "program": "dft", "energy_above_hull_meV_per_atom": 0, "band_gap_eV": 0.58, "magnetic_order": "none"}, "notes_on_the_results": {"notes": ["With 2% less and more volume (steps of 0.02 in ln V), and the shape and atoms relaxed, the pressure changes by +2.48 and −2.26 GPa, which is a bulk modulus of 118 GPa.", "The r²SCAN gap changes by −68 meV when squeezed and by +66 meV when stretched, so dE/d ln V is 3.33 eV and dE/dP is −28.1 meV per GPa.", "The gap stays direct, so the least direct gap has nearly the same slope."]}, "run_times": {"this_property": ["r²SCAN relaxation in a fixed cell, 3 runs (14 atoms, 6×6×6 k-mesh): from 8 s (1 step) to 16 s (3 steps) on 4 vCPUs (AMD EPYC), summing to 40 s.", "r²SCAN single point with band energies, 6 runs (14 atoms, 5×5×5 k-mesh, bands at 22 k-points): 8 to 10 s each on 4 vCPUs (AMD EPYC), summing to 58 s.", "Together these used 6.5 vCPU-minutes."]}}